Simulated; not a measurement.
{"formula": "SnF2", "space_group": "P4_12_12", "property": "infrared spectrum", "method": {"name": "r²SCAN, from the harmonic vibrations at Γ and the Born charges", "program": "dft", "known_error": "In our tests of r²SCAN on 200 measured infrared and Raman lines of 41 crystals, half of the frequencies were within 1.6% and nine in ten within 7%, soft ones worst, but no intensity was compared with a measurement."}, "notes": ["By symmetry, the optical modes are 4A1 + 5B1 + 4B2, seen in Raman spectra alone; 4A2, seen in infrared spectra alone; and 8E, seen in both Raman and infrared spectra.", "Only a few kinds of bond are examined in naming a mode's motion, so it may also stretch others.", "The lines are at their harmonic, transverse frequencies. Stability away from Γ wasn't calculated. Intensities are areas, averaged over directions and for a mole of the formula as it's written. A relative one has the largest as 100, and is null where symmetry forbids the line. Brackets give the direction of the field that is absorbed. Only the main shares of the kinetic energy are given.", "The values leave out spin–orbit coupling.", "The remaining notes are on the crystal's structure and ground state.", "A real form can lie above another if it is made at high pressure or temperature. DFT can also misrank two forms, as r²SCAN puts rutile above anatase, and hcp Co above bcc.", "The gap of a halide in r²SCAN is typically 25 to 35% too narrow, by our tests."], "caution": "Some of these results are doubtful; see the notes after them.", "structure": {"cell": {"a": 5.056, "c": 8.594}, "sites": [["Sn", "4a", 0.0024, 0.0024, 0], ["F", "8b", 0.1349, 0.2789, 0.6569]], "relaxed_in": "r²SCAN", "starting_structure": "a calculated one from the Materials Project"}, "values": {"infrared_active_lines": 12, "strongest_line_cm-1": 370, "its_intensity_km_per_mol": 291, "total_intensity_km_per_mol": 1227, "highest_polar_longitudinal_frequency_cm-1": 507, "lines": [{"frequency_cm-1": 34, "symmetry": "B1", "relative_intensity": null, "raman_active": true, "kinetic_energy": "Sn 55%, F 45%"}, {"frequency_cm-1": 42, "symmetry": "E (⊥ c)", "relative_intensity": 2, "raman_active": true, "kinetic_energy": "F 90%"}, {"frequency_cm-1": 42, "symmetry": "A2 (∥ c)", "relative_intensity": 4, "raman_active": false, "kinetic_energy": "Sn 62%, F 38%"}, {"frequency_cm-1": 72, "symmetry": "A1", "relative_intensity": null, "raman_active": true, "kinetic_energy": "F 57%, Sn 43%"}, {"frequency_cm-1": 85, "symmetry": "B1", "relative_intensity": null, "raman_active": true, "kinetic_energy": "Sn 53%, F 47%"}, {"frequency_cm-1": 93, "symmetry": "B2", "relative_intensity": null, "raman_active": true, "kinetic_energy": "Sn 84%, F 16%"}, {"frequency_cm-1": 95, "symmetry": "B1", "relative_intensity": null, "raman_active": true, "kinetic_energy": "F 63%, Sn 37%"}, {"frequency_cm-1": 96, "symmetry": "E (⊥ c)", "relative_intensity": 6, "raman_active": true, "kinetic_energy": "Sn 78%, F 22%"}, {"frequency_cm-1": 125, "symmetry": "E (⊥ c)", "relative_intensity": 32, "raman_active": true, "kinetic_energy": "Sn 61%, F 39%"}, {"frequency_cm-1": 125, "symmetry": "B1", "relative_intensity": null, "raman_active": true, "kinetic_energy": "F 58%, Sn 42%", "motion": "stretches Sn–F"}, {"frequency_cm-1": 143, "symmetry": "A2 (∥ c)", "relative_intensity": 1, "raman_active": false, "kinetic_energy": "F 60%, Sn 40%"}, {"frequency_cm-1": 157, "symmetry": "A1", "relative_intensity": null, "raman_active": true, "kinetic_energy": "F 61%, Sn 39%"}, {"frequency_cm-1": 168, "symmetry": "E (⊥ c)", "relative_intensity": 33, "raman_active": true, "kinetic_energy": "F 97%"}, {"frequency_cm-1": 181, "symmetry": "E (⊥ c)", "relative_intensity": 5, "raman_active": true, "kinetic_energy": "F 67%, Sn 33%"}, {"frequency_cm-1": 192, "symmetry": "A2 (∥ c)", "relative_intensity": 44, "raman_active": false, "kinetic_energy": "F 89%", "motion": "stretches Sn–F"}, {"frequency_cm-1": 193, "symmetry": "B2", "relative_intensity": null, "raman_active": true, "kinetic_energy": "F 100%"}, {"frequency_cm-1": 214, "symmetry": "E (⊥ c)", "relative_intensity": 56, "raman_active": true, "kinetic_energy": "F 84%, Sn 16%"}, {"frequency_cm-1": 214, "symmetry": "B2", "relative_intensity": null, "raman_active": true, "kinetic_energy": "F 94%"}, {"frequency_cm-1": 218, "symmetry": "A1", "relative_intensity": null, "raman_active": true, "kinetic_energy": "F 93%"}, {"frequency_cm-1": 342, "symmetry": "B1", "relative_intensity": null, "raman_active": true, "kinetic_energy": "F 87%", "motion": "stretches Sn–F"}, {"frequency_cm-1": 350, "symmetry": "A2 (∥ c)", "relative_intensity": 85, "raman_active": false, "kinetic_energy": "F 89%", "motion": "stretches Sn–F"}, {"frequency_cm-1": 370, "symmetry": "E (⊥ c)", "relative_intensity": 100, "raman_active": true, "kinetic_energy": "F 88%", "motion": "stretches Sn–F"}, {"frequency_cm-1": 372, "symmetry": "A1", "relative_intensity": null, "raman_active": true, "kinetic_energy": "F 89%", "motion": "stretches Sn–F"}, {"frequency_cm-1": 447, "symmetry": "B2", "relative_intensity": null, "raman_active": true, "kinetic_energy": "F 90%", "motion": "stretches Sn–F"}, {"frequency_cm-1": 451, "symmetry": "E (⊥ c)", "relative_intensity": 53, "raman_active": true, "kinetic_energy": "F 89%", "motion": "stretches Sn–F"}]}, "ground_state": {"method": "r²SCAN", "program": "dft", "energy_above_hull_meV_per_atom": 8, "magnetic_order": "none"}, "notes_on_the_results": {"notes": ["The second strongest line, at 350 cm⁻¹, is 85% as strong as the strongest, so a small error could make them change places.", "The Born charges, as means over directions and each element's atoms, are 2.98 for Sn and −1.49 for F. A line's dipole needn't follow from the mean Born charges, since their principal values run from −2.92 to −0.69 for F.", "The stiffness against its softest strain is too small, or too uncertain, to tell whether the structure is mechanically stable.", "The remaining notes are on the crystal's structure and ground state.", "The crystal lies 8 meV per atom above another structure of this formula, one from our own calculations in space group Pbcn."]}, "run_times": {"this_property": ["r²SCAN DFPT Γ-point phonons, permittivity and Born charges with their ground state (12 atoms, 75 k-points, further k-points of its own for the field's response): 33 s on 16 vCPUs (AMD EPYC)."]}}